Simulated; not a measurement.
{"series": "added H (1/3 for each (1×1) cell), on H-ended (110) faces of the class: group IV", "what_changes": "the material, and with it the slab's cell and thickness", "about": "These values are gathered from the members' own records, and the series may have further members that aren't given here. A pair of members is compared in the methods that have both. The methods disagree on it if two put it in opposite orders, each by more than any stated margin, and it's otherwise too close to tell if one is within that margin. Signs are counted likewise. A percentage is null where the mean size is within the margin. Agreement between methods doesn't show that they're right.", "quantities": [{"quantity": "the mean energy of 1/2 H₂(g) → H(surface), in eV", "methods_and_checks": ["r²SCAN+rVV10, on the lowest structures that a search on learned potentials and DFT's relaxations found. A mean or a change counts from the starting surface. RPBE, rev-vdW-DF2 and HSE06 are single points on the r²SCAN+rVV10 structures and lattice, and of those only rev-vdW-DF2 has dispersion. The cell keeps the untreated lattice, so a modified layer can be strained. Energies have no zero-point, thermal or spin–orbit terms, and none is a barrier. Against measurements, r²SCAN+rVV10 overbound atoms on metals by a mean 12% of their bonds (28% for halogens), where RPBE erred by 5%, and its shifts of levels were off by 38%. Both missed our marks. No binding energy was checked on a semiconductor."], "members": [{"member": "Ge(110), with one H on each top Ge atom, at 1.5 per nm²", "note": "Back bonds broken in the cell: 1. Added atoms that lie beneath a neighbour: 0. Atoms other than H, N, O, S and halogens that lie over 1.2 Å from the starting places that they best match: 1 Ge (up to 1.5 Å).", "r²SCAN+rVV10": 0.3, "RPBE": 0.36, "rev-vdW-DF2": 0.32, "HSE06": 0.3}, {"member": "Si(110), with one H on each top Si atom, at 1.6 per nm²", "note": "Back bonds broken in the cell: 1. Added atoms that lie beneath a neighbour: 0. Atoms other than H, N, O, S and halogens that lie over 1.2 Å from the starting places that they best match: 1 Si (up to 1.5 Å).", "r²SCAN+rVV10": 0.2, "RPBE": 0.26, "rev-vdW-DF2": 0.21, "HSE06": 0.21}], "agreement": {"margin": 0.03, "all methods": {"on_each_member's_sign": {"agree": 2, "disagree": 0}, "on_each_pair's_order": {"agree": 1, "disagree": 0}}, "RPBE against r²SCAN+rVV10": {"on_each_member's_sign": {"agree": 2, "disagree": 0}, "on_each_pair's_order": {"agree": 1, "disagree": 0}, "mean_difference": 0.06, "mean_absolute_difference_as_percent_of_the_mean_size": 24.0, "mean_absolute_difference_in_changes_between_members_as_percent_of_their_mean_size": 0.0}, "rev-vdW-DF2 against r²SCAN+rVV10": {"on_each_member's_sign": {"agree": 2, "disagree": 0}, "on_each_pair's_order": {"agree": 1, "disagree": 0}, "mean_difference": 0.015, "mean_absolute_difference_as_percent_of_the_mean_size": 6.0, "mean_absolute_difference_in_changes_between_members_as_percent_of_their_mean_size": 10.0}, "HSE06 against r²SCAN+rVV10": {"on_each_member's_sign": {"agree": 2, "disagree": 0}, "on_each_pair's_order": {"agree": 1, "disagree": 0}, "mean_difference": 0.005, "mean_absolute_difference_as_percent_of_the_mean_size": 2.0, "mean_absolute_difference_in_changes_between_members_as_percent_of_their_mean_size": 10.0}}}, {"quantity": "the rise of the vacuum level over the slab's inside, in eV", "methods_and_checks": ["r²SCAN+rVV10, on the lowest structures that a search on learned potentials and DFT's relaxations found. A mean or a change counts from the starting surface. RPBE, rev-vdW-DF2 and HSE06 are single points on the r²SCAN+rVV10 structures and lattice, and of those only rev-vdW-DF2 has dispersion. The cell keeps the untreated lattice, so a modified layer can be strained. Energies have no zero-point, thermal or spin–orbit terms, and none is a barrier. Against measurements, r²SCAN+rVV10 overbound atoms on metals by a mean 12% of their bonds (28% for halogens), where RPBE erred by 5%, and its shifts of levels were off by 38%. Both missed our marks. No binding energy was checked on a semiconductor. A rebuilt layer's shift of levels depends on the structure that its search ended in, which all the methods share. In 76 such layers a second search moved it by a mean 22% (0.24 eV) in r²SCAN+rVV10, and by up to 2 eV, with a change of sign. It moved 78 plain overlayers' shifts by a mean 4%, and seven of those by 0.05 to 0.5 eV."], "members": [{"member": "Ge(110), with one H on each top Ge atom, at 1.5 per nm²", "r²SCAN+rVV10": 0.04, "RPBE": 0.04, "rev-vdW-DF2": 0.04, "HSE06": 0.05}, {"member": "Si(110), with one H on each top Si atom, at 1.6 per nm²", "r²SCAN+rVV10": 0.06, "RPBE": 0.06, "rev-vdW-DF2": 0.06, "HSE06": 0.06}], "agreement": {"margin": 0.03, "all methods": {"on_each_member's_sign": {"agree": 2, "disagree": 0}, "on_each_pair's_order": {"agree": 0, "disagree": 0, "too_close_to_tell": 1}}, "RPBE against r²SCAN+rVV10": {"on_each_member's_sign": {"agree": 2, "disagree": 0}, "on_each_pair's_order": {"agree": 0, "disagree": 0, "too_close_to_tell": 1}, "mean_difference": 0.0, "mean_absolute_difference_as_percent_of_the_mean_size": 0.0, "mean_absolute_difference_in_changes_between_members_as_percent_of_their_mean_size": null}, "rev-vdW-DF2 against r²SCAN+rVV10": {"on_each_member's_sign": {"agree": 2, "disagree": 0}, "on_each_pair's_order": {"agree": 0, "disagree": 0, "too_close_to_tell": 1}, "mean_difference": 0.0, "mean_absolute_difference_as_percent_of_the_mean_size": 0.0, "mean_absolute_difference_in_changes_between_members_as_percent_of_their_mean_size": null}, "HSE06 against r²SCAN+rVV10": {"on_each_member's_sign": {"agree": 2, "disagree": 0}, "on_each_pair's_order": {"agree": 0, "disagree": 0, "too_close_to_tell": 1}, "mean_difference": 0.005, "mean_absolute_difference_as_percent_of_the_mean_size": 10.0, "mean_absolute_difference_in_changes_between_members_as_percent_of_their_mean_size": null}}}]}